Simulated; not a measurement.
{"formula": "Ca3Ge3Mo2O12", "space_group": "Ia-3d", "property": "refractive index and optical absorption", "method": {"name": "r²SCAN+U by independent particles, moved to HSE06's gap, without excitons, local fields, phonons or spin–orbit coupling", "program": "dft", "known_error": "We have no test on magnets, and in our tests on 54 other crystals with direct gaps over 1.2 eV, it missed the refractive index measured below the gap by 3% on average."}, "notes": ["In a magnet one shift for all transitions is crude, and those within an ion's own shell, which colour many such crystals, are missing.", "The onsets share the error of HSE06's gap. In our one test on a magnet of a 4d or 5d metal HSE06's gap was about 2 eV wider than the measured one, and in 44 magnetic insulators of 3d metals it missed by 0.7 eV on average.", "The remaining notes are on the crystal's structure and ground state.", "The gap in r²SCAN+U may be too narrow, but a U on Mo or W can also open a gap in a crystal that is really a metal.", "r²SCAN+U can choose the wrong magnetic order, or give one to a crystal that really has none."], "caution": "Some of these results are doubtful; see the notes after them.", "structure": {"cell": {"a": 12.547}, "sites": [["Ca", "24c", 0.125, 0, 0.25], ["Ge", "24d", 0.375, 0, 0.25], ["Mo", "16a", 0, 0, 0], ["O", "96h", 0.0351, 0.0546, 0.6567]], "relaxed_in": "r²SCAN+U (U = 2.7 eV on Mo)", "starting_structure": "a calculated one from the Alexandria database"}, "values": {"refractive_index_at_long_wavelengths": 1.95, "electronic_permittivity": 3.79, "refractive_index_at_589_nm": 1.99, "abbe_number": null, "onset_of_direct_absorption_at_1_per_μm_eV": 3.52, "onset_above_band_gap_eV": 0.82, "onset_of_direct_absorption_at_10_per_μm_eV": 5.28, "direct_absorption_at_589_nm_per_μm": 0, "efficiency_of_an_ideal_solar_cell_0.5_μm_thick_by_direct_absorption_percent": 1.4}, "ground_state": {"method": "r²SCAN+U", "program": "dft", "energy_above_hull_meV_per_atom": 0, "magnetic_order": "antiferromagnetic"}, "notes_on_the_results": {"notes": ["Every transition is moved up by 0.05 eV, which makes the least direct gap 2.73 eV, as in HSE06. The band gap in HSE06 is 2.69 eV, and without phonons nothing is absorbed between the two.", "The transition across r²SCAN+U's least direct gap, at Γ, is forbidden or nearly so: its Kane energy 2|p|²/m is under 0.01 eV. The first transition at that point whose mean Kane energy is 1 eV or more lies 2.03 eV higher.", "Direct absorption that is under 1 per μm, but can still matter in a thick piece, begins at the least direct gap of 2.73 eV.", "Up to 10 eV, the mean ε₂, smoothed by 0.1 eV, has a peak of 4.5 at 7.0 eV.", "The index rises by 0.0339 from 656 to 486 nm, for an Abbe number of 29.2, which doesn't count, since the crystal absorbs at or near those wavelengths.", "Sunlight (AM1.5G) offers 4.1 mA/cm² above the band gap of 2.69 eV, of which a film 500 nm thick on a mirror, with no reflection at its front, absorbs 0.6. With only the radiative loss of a perfect absorber with that gap, a film's efficiency would be 1.4%.", "HSE06 can hold up moments and open a false gap in a compound of a 4d or 5d metal that is really a metal, as many ruthenates and molybdates are."]}, "run_times": {"this_property": ["HSE06 single point, 2 runs (80 atoms, 2×2×2 k-mesh, spin-polarised): 72 s to 2.2 min each on 32 vCPUs (Intel Xeon).", "PBEsol+U single point (80 atoms, 2×2×2 k-mesh, spin-polarised): 69 s on 4 vCPUs (Intel Xeon).", "r²SCAN+U single point with independent-particle optics (80 atoms, 4×4×4 k-mesh, 663 bands, k·p interpolation between the k-points, spin-polarised): 2.9 min on 16 vCPUs (AMD EPYC).", "r²SCAN+U single point with independent-particle optics (80 atoms, 4×4×4 k-mesh, 1 k-point for the optics, 219 empty bands, spin-polarised): 2.3 min on 16 vCPUs (AMD EPYC).", "Together these used 3.3 vCPU-hours."]}}